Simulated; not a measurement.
{"formula": "Pd2AuZn3", "space_group": "P4/mmm", "property": "electric field gradients and quadrupole couplings", "method": {"name": "r²SCAN", "program": "our DFT code", "known_error": "These runs use's own PAW data, which differ from the ground state's."}, "notes": ["The gradients are for atoms at rest. Vzz is the tensor's principal value of largest size. A coupling is the size of eQVzz/h, for the isotope's tabulated quadrupole moment Q (Stone, IAEA, INDC(NDS)-0833, 2021). A site's number counts its element's sites in the structure's order.", "Spin–orbit coupling is left out, which can move the gradients at and beside Au. In our tests it moved some heavy elements' by next to nothing, and Bi's in Bi₂Se₃ by over half."], "caution": "Some of these results are doubtful; see the notes after them.", "values": {"sites": {"Pd": {"Vzz_1e21_V_per_m2": 3.79, "asymmetry": 0.0, "isotope": "105Pd", "quadrupole_coupling_size_MHz": 60.4, "highest_NQR_line_MHz": 18.1}, "Au": {"Vzz_1e21_V_per_m2": 7.76, "asymmetry": 0.0, "Vzz_axis": "along c", "isotope": "197Au", "quadrupole_coupling_size_MHz": 103, "highest_NQR_line_MHz": 51.3}, "Zn1": {"Vzz_1e21_V_per_m2": -1.48, "asymmetry": 0.0, "isotope": "67Zn", "quadrupole_coupling_size_MHz": 4.36, "highest_NQR_line_MHz": 1.31}, "Zn2": {"Vzz_1e21_V_per_m2": -0.81, "asymmetry": 0.0, "isotope": "67Zn", "quadrupole_coupling_size_MHz": 2.39, "highest_NQR_line_MHz": 0.718}}}, "structure": {"cell": {"a": 2.934, "c": 10.111}, "sites": [["Pd", "2g", 0, 0, 0.3396], ["Au", "1a", 0, 0, 0], ["Zn", "1d", 0.5, 0.5, 0.5], ["Zn", "2h", 0.5, 0.5, 0.1788]], "relaxed_in": "r²SCAN", "starting_structure": "a calculated one from the Alexandria database"}, "ground_state": {"method": "r²SCAN", "program": "our DFT code", "energy_above_hull_meV_per_atom": 12, "magnetic_order": "none"}, "notes_on_the_results": {"notes": ["By Löwdin's projections in our DFT code, Au's d orbitals hold 9.78 electrons, and dxy + dx²−y² − (dxz + dyz)/2 − dz² is −0.01, with z along the axis of Vzz. These counts move charge from anions to cations, so they compare only between sites with like neighbours, and to about 0.03 electron. A positive imbalance makes Vzz more positive, but uneven p orbitals, which aren't counted, often outweigh it.", "The gradient at Pd is what is left of large parts that cancel. In our repeats of gradients over 0.3 × 10²¹ V/m² that passed our other checks, our DFT code's and VASP's sizes differed by over a quarter at 3 of 36 sites of Pd.", "The gradient at Au is less sure than the known error says. Those of linear gold(I) were 11 to 38% too small, and those of square-planar gold(III) up to 1.9 mm/s off, most of all where the measured one is near zero.", "At Pd, Zn1 and Zn2, a coarser mesh of k-points may change the gradient by up to a quarter, or by 0.04 × 10²¹ V/m² where it is small."]}, "run_times": {"this_property": ["Our DFT code, r²SCAN single point with electric field gradients (6 atoms, 4,500 k-points): 55 s on 4 vCPUs (Intel Xeon).", "Our DFT code, r²SCAN single point with electric field gradients on a coarser k-mesh as a check (6 atoms, 2,250 k-points): 15 s on 4 vCPUs (Intel Xeon).", "Our DFT code, r²SCAN single point (6 atoms, 972 k-points): 18 s on 4 vCPUs (AMD EPYC).", "Together these used 5.9 vCPU-minutes."]}}